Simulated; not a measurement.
{"formula": "ZnMoO4", "space_group": "C2/m", "property": "infrared spectrum", "method": {"name": "r²SCAN, from the harmonic vibrations at Γ and the Born charges", "program": "dft", "known_error": "In our tests of r²SCAN on 200 measured infrared and Raman lines of 41 crystals, half of the frequencies were within 1.6% and nine in ten within 7%, soft ones worst, but no intensity was compared with a measurement."}, "notes": ["By symmetry, the optical modes are 19Ag + 17Bg, seen in Raman spectra alone; and 14Au + 19Bu, seen in infrared spectra alone.", "Only a few kinds of bond are examined in naming a mode's motion, so it may also stretch others.", "The lines are at their harmonic, transverse frequencies. Stability away from Γ wasn't calculated. Intensities are areas, averaged over directions and for a mole of the formula as it's written. A relative one has the largest as 100, and is null where symmetry forbids the line. Brackets give the direction of the field that is absorbed. Only the main shares of the kinetic energy are given.", "The remaining notes are on the crystal's structure and ground state.", "In a wide-gap oxide of Ti, V, Nb, Ta, Mo or W, the gap in r²SCAN is typically 0 to 15% below the measured edge of absorption, by our tests."], "caution": "Some of these results are doubtful; see the notes after them.", "values": {"infrared_active_lines": 33, "strongest_line_cm-1": 699, "its_intensity_km_per_mol": 974, "total_intensity_km_per_mol": 4124, "highest_polar_longitudinal_frequency_cm-1": 1012, "lines": [{"frequency_cm-1": 14, "symmetry": "Bg", "relative_intensity": null, "raman_active": true, "kinetic_energy": "O 73%, Zn 17%", "motion": "turns MoO₄ groups"}, {"frequency_cm-1": 59, "symmetry": "Bg", "relative_intensity": null, "raman_active": true, "kinetic_energy": "O 47%, Mo 37%, Zn 15%", "motion": "shifts MoO₄ groups"}, {"frequency_cm-1": 70, "symmetry": "Au (∥ b)", "relative_intensity": 0, "raman_active": false, "kinetic_energy": "Mo 50%, O 30%, Zn 20%", "motion": "shifts MoO₄ groups"}, {"frequency_cm-1": 78, "symmetry": "Bu (⊥ b)", "relative_intensity": 0, "raman_active": false, "kinetic_energy": "Mo 44%, Zn 33%, O 22%", "motion": "shifts MoO₄ groups"}, {"frequency_cm-1": 79, "symmetry": "Bg", "relative_intensity": null, "raman_active": true, "kinetic_energy": "O 46%, Mo 32%, Zn 22%"}, {"frequency_cm-1": 80, "symmetry": "Ag", "relative_intensity": null, "raman_active": true, "kinetic_energy": "Mo 47%, O 31%, Zn 22%", "motion": "shifts MoO₄ groups"}, {"frequency_cm-1": 94, "symmetry": "Bg", "relative_intensity": null, "raman_active": true, "kinetic_energy": "O 39%, Mo 35%, Zn 26%"}, {"frequency_cm-1": 104, "symmetry": "Bg", "relative_intensity": null, "raman_active": true, "kinetic_energy": "O 62%, Zn 31%", "motion": "turns MoO₄ groups"}, {"frequency_cm-1": 105, "symmetry": "Ag", "relative_intensity": null, "raman_active": true, "kinetic_energy": "Zn 49%, Mo 33%, O 18%"}, {"frequency_cm-1": 114, "symmetry": "Au (∥ b)", "relative_intensity": 0, "raman_active": false, "kinetic_energy": "O 88%", "motion": "turns MoO₄ groups"}, {"frequency_cm-1": 127, "symmetry": "Bg", "relative_intensity": null, "raman_active": true, "kinetic_energy": "O 57%, Zn 36%"}, {"frequency_cm-1": 131, "symmetry": "Bu (⊥ b)", "relative_intensity": 0, "raman_active": false, "kinetic_energy": "O 47%, Mo 37%, Zn 16%", "motion": "shifts MoO₄ groups"}, {"frequency_cm-1": 135, "symmetry": "Ag", "relative_intensity": null, "raman_active": true, "kinetic_energy": "Zn 43%, Mo 36%, O 21%"}, {"frequency_cm-1": 150, "symmetry": "Bu (⊥ b)", "relative_intensity": 0, "raman_active": false, "kinetic_energy": "Zn 64%, O 26%"}, {"frequency_cm-1": 151, "symmetry": "Au (∥ b)", "relative_intensity": 9, "raman_active": false, "kinetic_energy": "Zn 54%, O 36%"}, {"frequency_cm-1": 152, "symmetry": "Bu (⊥ b)", "relative_intensity": 11, "raman_active": false, "kinetic_energy": "Zn 60%, O 26%"}, {"frequency_cm-1": 153, "symmetry": "Ag", "relative_intensity": null, "raman_active": true, "kinetic_energy": "Zn 59%, O 36%"}, {"frequency_cm-1": 153, "symmetry": "Bg", "relative_intensity": null, "raman_active": true, "kinetic_energy": "Zn 53%, O 36%"}, {"frequency_cm-1": 165, "symmetry": "Ag", "relative_intensity": null, "raman_active": true, "kinetic_energy": "O 71%, Mo 17%"}, {"frequency_cm-1": 168, "symmetry": "Au (∥ b)", "relative_intensity": 6, "raman_active": false, "kinetic_energy": "Zn 54%, O 38%"}, {"frequency_cm-1": 192, "symmetry": "Bg", "relative_intensity": null, "raman_active": true, "kinetic_energy": "Zn 53%, O 38%", "motion": "stretches Zn–O"}, {"frequency_cm-1": 194, "symmetry": "Bu (⊥ b)", "relative_intensity": 15, "raman_active": false, "kinetic_energy": "Zn 53%, O 35%"}, {"frequency_cm-1": 201, "symmetry": "Bu (⊥ b)", "relative_intensity": 3, "raman_active": false, "kinetic_energy": "Zn 52%, O 43%"}, {"frequency_cm-1": 204, "symmetry": "Au (∥ b)", "relative_intensity": 1, "raman_active": false, "kinetic_energy": "O 77%, Zn 15%", "motion": "turns MoO₄ groups"}, {"frequency_cm-1": 213, "symmetry": "Ag", "relative_intensity": null, "raman_active": true, "kinetic_energy": "O 37%, Zn 35%, Mo 29%", "motion": "stretches Zn–O"}, {"frequency_cm-1": 224, "symmetry": "Bg", "relative_intensity": null, "raman_active": true, "kinetic_energy": "O 52%, Mo 26%, Zn 23%", "motion": "stretches Zn–O"}, {"frequency_cm-1": 229, "symmetry": "Bu (⊥ b)", "relative_intensity": 12, "raman_active": false, "kinetic_energy": "O 67%, Zn 26%"}, {"frequency_cm-1": 231, "symmetry": "Ag", "relative_intensity": null, "raman_active": true, "kinetic_energy": "Zn 53%, Mo 26%, O 20%", "motion": "stretches Zn–O"}, {"frequency_cm-1": 245, "symmetry": "Bg", "relative_intensity": null, "raman_active": true, "kinetic_energy": "O 59%, Mo 27%"}, {"frequency_cm-1": 252, "symmetry": "Au (∥ b)", "relative_intensity": 4, "raman_active": false, "kinetic_energy": "O 81%", "motion": "turns MoO₄ groups"}, {"frequency_cm-1": 256, "symmetry": "Bu (⊥ b)", "relative_intensity": 1, "raman_active": false, "kinetic_energy": "O 59%, Mo 24%, Zn 17%"}, {"frequency_cm-1": 264, "symmetry": "Ag", "relative_intensity": null, "raman_active": true, "kinetic_energy": "O 58%, Zn 22%, Mo 21%", "motion": "stretches Zn–O"}, {"frequency_cm-1": 273, "symmetry": "Au (∥ b)", "relative_intensity": 2, "raman_active": false, "kinetic_energy": "O 91%", "motion": "bends MoO₄ groups"}, {"frequency_cm-1": 275, "symmetry": "Bu (⊥ b)", "relative_intensity": 1, "raman_active": false, "kinetic_energy": "O 80%, Mo 16%", "motion": "bends MoO₄ groups"}, {"frequency_cm-1": 280, "symmetry": "Ag", "relative_intensity": null, "raman_active": true, "kinetic_energy": "O 83%", "motion": "bends MoO₄ groups"}, {"frequency_cm-1": 291, "symmetry": "Au (∥ b)", "relative_intensity": 0, "raman_active": false, "kinetic_energy": "O 94%", "motion": "bends MoO₄ groups"}, {"frequency_cm-1": 292, "symmetry": "Bu (⊥ b)", "relative_intensity": 0, "raman_active": false, "kinetic_energy": "O 67%, Mo 21%"}, {"frequency_cm-1": 296, "symmetry": "Bg", "relative_intensity": null, "raman_active": true, "kinetic_energy": "O 73%, Mo 22%", "motion": "bends MoO₄ groups"}, {"frequency_cm-1": 303, "symmetry": "Bu (⊥ b)", "relative_intensity": 2, "raman_active": false, "kinetic_energy": "O 80%, Mo 18%", "motion": "bends MoO₄ groups"}, {"frequency_cm-1": 324, "symmetry": "Bg", "relative_intensity": null, "raman_active": true, "kinetic_energy": "O 95%", "motion": "bends MoO₄ groups"}, {"frequency_cm-1": 327, "symmetry": "Ag", "relative_intensity": null, "raman_active": true, "kinetic_energy": "O 98%", "motion": "bends MoO₄ groups"}, {"frequency_cm-1": 336, "symmetry": "Au (∥ b)", "relative_intensity": 1, "raman_active": false, "kinetic_energy": "O 87%", "motion": "bends MoO₄ groups"}, {"frequency_cm-1": 338, "symmetry": "Bu (⊥ b)", "relative_intensity": 7, "raman_active": false, "kinetic_energy": "O 94%", "motion": "bends MoO₄ groups"}, {"frequency_cm-1": 341, "symmetry": "Ag", "relative_intensity": null, "raman_active": true, "kinetic_energy": "O 98%", "motion": "bends MoO₄ groups"}, {"frequency_cm-1": 348, "symmetry": "Au (∥ b)", "relative_intensity": 1, "raman_active": false, "kinetic_energy": "O 97%", "motion": "bends MoO₄ groups"}, {"frequency_cm-1": 353, "symmetry": "Bg", "relative_intensity": null, "raman_active": true, "kinetic_energy": "O 93%", "motion": "bends MoO₄ groups"}, {"frequency_cm-1": 366, "symmetry": "Ag", "relative_intensity": null, "raman_active": true, "kinetic_energy": "O 95%", "motion": "bends MoO₄ groups"}, {"frequency_cm-1": 367, "symmetry": "Bu (⊥ b)", "relative_intensity": 3, "raman_active": false, "kinetic_energy": "O 87%", "motion": "bends MoO₄ groups"}, {"frequency_cm-1": 372, "symmetry": "Ag", "relative_intensity": null, "raman_active": true, "kinetic_energy": "O 99%", "motion": "bends MoO₄ groups"}, {"frequency_cm-1": 373, "symmetry": "Bg", "relative_intensity": null, "raman_active": true, "kinetic_energy": "O 94%", "motion": "bends MoO₄ groups"}, {"frequency_cm-1": 393, "symmetry": "Au (∥ b)", "relative_intensity": 16, "raman_active": false, "kinetic_energy": "O 90%", "motion": "bends MoO₄ groups"}, {"frequency_cm-1": 405, "symmetry": "Bu (⊥ b)", "relative_intensity": 19, "raman_active": false, "kinetic_energy": "O 89%", "motion": "bends MoO₄ groups"}, {"frequency_cm-1": 419, "symmetry": "Ag", "relative_intensity": null, "raman_active": true, "kinetic_energy": "O 93%", "motion": "bends MoO₄ groups"}, {"frequency_cm-1": 699, "symmetry": "Bu (⊥ b)", "relative_intensity": 100, "raman_active": false, "kinetic_energy": "O 78%, Mo 21%", "motion": "stretches Mo–O antisymmetrically"}, {"frequency_cm-1": 732, "symmetry": "Ag", "relative_intensity": null, "raman_active": true, "kinetic_energy": "O 82%, Mo 18%", "motion": "stretches Mo–O antisymmetrically"}, {"frequency_cm-1": 742, "symmetry": "Bg", "relative_intensity": null, "raman_active": true, "kinetic_energy": "O 78%, Mo 22%", "motion": "stretches Mo–O antisymmetrically"}, {"frequency_cm-1": 790, "symmetry": "Au (∥ b)", "relative_intensity": 21, "raman_active": false, "kinetic_energy": "O 85%", "motion": "stretches Mo–O antisymmetrically"}, {"frequency_cm-1": 799, "symmetry": "Bu (⊥ b)", "relative_intensity": 18, "raman_active": false, "kinetic_energy": "O 81%, Mo 19%", "motion": "stretches Mo–O antisymmetrically"}, {"frequency_cm-1": 834, "symmetry": "Ag", "relative_intensity": null, "raman_active": true, "kinetic_energy": "O 86%", "motion": "stretches Mo–O antisymmetrically"}, {"frequency_cm-1": 858, "symmetry": "Bg", "relative_intensity": null, "raman_active": true, "kinetic_energy": "O 79%, Mo 20%", "motion": "stretches Mo–O antisymmetrically"}, {"frequency_cm-1": 865, "symmetry": "Bu (⊥ b)", "relative_intensity": 39, "raman_active": false, "kinetic_energy": "O 81%, Mo 19%", "motion": "stretches Mo–O antisymmetrically"}, {"frequency_cm-1": 893, "symmetry": "Ag", "relative_intensity": null, "raman_active": true, "kinetic_energy": "O 84%, Mo 16%", "motion": "stretches Mo–O antisymmetrically"}, {"frequency_cm-1": 896, "symmetry": "Bg", "relative_intensity": null, "raman_active": true, "kinetic_energy": "O 79%, Mo 21%", "motion": "stretches Mo–O antisymmetrically"}, {"frequency_cm-1": 934, "symmetry": "Bu (⊥ b)", "relative_intensity": 53, "raman_active": false, "kinetic_energy": "O 84%, Mo 16%", "motion": "stretches Mo–O antisymmetrically"}, {"frequency_cm-1": 936, "symmetry": "Au (∥ b)", "relative_intensity": 3, "raman_active": false, "kinetic_energy": "O 92%", "motion": "stretches Mo–O"}, {"frequency_cm-1": 949, "symmetry": "Au (∥ b)", "relative_intensity": 60, "raman_active": false, "kinetic_energy": "O 87%", "motion": "stretches Mo–O"}, {"frequency_cm-1": 959, "symmetry": "Ag", "relative_intensity": null, "raman_active": true, "kinetic_energy": "O 96%", "motion": "stretches Mo–O"}, {"frequency_cm-1": 966, "symmetry": "Bu (⊥ b)", "relative_intensity": 12, "raman_active": false, "kinetic_energy": "O 97%", "motion": "stretches Mo–O"}, {"frequency_cm-1": 977, "symmetry": "Ag", "relative_intensity": null, "raman_active": true, "kinetic_energy": "O 97%", "motion": "stretches Mo–O"}]}, "structure": {"cell": {"a": 10.301, "b": 9.296, "c": 7.025, "beta": 107.1}, "sites": [["Zn", "4g", 0, 0.1811, 0], ["Zn", "4i", 0.2025, 0, 0.3574], ["Mo", "4h", 0, 0.2496, 0.5], ["Mo", "4i", 0.2695, 0, 0.904], ["O", "4i", 0.141, 0, 0.0393], ["O", "4i", 0.1982, 0, 0.6435], ["O", "8j", 0.0414, 0.1526, 0.3026], ["O", "8j", 0.1347, 0.3444, 0.029], ["O", "8j", 0.1418, 0.3553, 0.6091]], "relaxed_in": "r²SCAN", "starting_structure": "a guess, made by putting other elements into another crystal's structure, and relaxing or resizing it with learned potentials"}, "ground_state": {"method": "r²SCAN", "program": "dft", "energy_above_hull_meV_per_atom": 14, "magnetic_order": "none"}, "notes_on_the_results": {"notes": ["The Born charges, as means over directions and each element's atoms, are 2.97 for Zn, 4.07 for Mo and −1.76 for O. A line's dipole needn't follow from the mean Born charges, since their principal values run from −3.85 to −0.71 for O.", "The lowest vibration at Γ, at 14 cm⁻¹, is too near zero to tell whether the crystal would distort.", "The remaining notes are on the crystal's structure and ground state.", "The crystal lies 14 meV per atom above another structure of this formula, one from the Materials Project in space group P2/c.", "Another structure of this formula, a measured one (COD 1528282) in space group P-1, lies 13 meV per atom below the crystal."]}, "run_times": {"this_property": ["r²SCAN DFPT Γ-point phonons, permittivity and Born charges with their ground state (24 atoms, 36 k-points, further k-points of its own for the field's response): 1.8 min on 16 vCPUs (Intel Xeon)."]}}